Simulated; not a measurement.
{"series": "A molecule breaks one of a surface atom's bonds (the etchant: HF; the surface: amorphous Si₂N₂O with 1.7 NH₂, 3.4 OH and 3.4 NH per nm²; the site: 1; the bond: to *NH (a back bond); the atom's end groups: (OH); the atom's bonds to the solid: 3)", "what_changes": "the proton's relay", "about": "These values are gathered from the members' own records, and the series may have further members that aren't given here. A pair of members is compared in the methods that have both. The methods disagree on it if two put it in opposite orders, each by more than any stated margin, and it's otherwise too close to tell if one is within that margin. Signs are counted likewise. A percentage is null where the mean size is within the margin. Agreement between methods doesn't show that they're right.", "quantities": [{"quantity": "the barrier from the lowest earlier minimum on the surface to the saddle, in eV", "methods_and_checks": ["Plane-wave PAW DFT on slabs in VASP 6.6.1, with no zero-point terms. A learned potential proposed the structures, r²SCAN+rVV10 converged them, and any other method is a single point on those. Where 17 saddles from the same search were set against experiments, mostly for small molecules on silicon and metals, r²SCAN+rVV10's energy from the gas was off by 0.38 eV on average (70% of their mean size), and too low in 16. Against seven measured activation energies of eliminations from silanes, halodisilanes and germanes in the gas, r²SCAN+rVV10 with zero-point terms was off by 0.18 eV on average (8%), and missed our mark on the changes between like reactions (0.28 eV off, or about 100% of their mean size). On those molecules ωB97M-V (7%) and CCSD(T) (5%) met our marks. The highest step of one atom's removal didn't predict the measured activation energies of eight whole etches of Si and SiO₂, and missed our mark. Three of those, all by halogens or their atoms, had a stage for which no path to a stable product was found, and the other five were off by 0.8 eV on average (about 80%). These checks, and any counts of repeated searches, are from calculations in our DFT code, another code. The quickest 26 of 28 steps that were searched afresh in both codes had the same sort of outcome, though in one a search found only a part of the path. Their r²SCAN+rVV10 barriers and other energies differed by a mean 0.018 eV (under 2%), and by at most 0.05 eV but for two reaction energies (0.13 and 0.28 eV), whose searches probably found different products. The other 2 weren't compared. RPBE has no dispersion term, so can put a state that dispersion binds, as it does a large adsorbed molecule, far too high. The methods' agreement is therefore also counted without it."], "members": [{"member": "HF", "note": "Its own record lists a doubt.", "r²SCAN+rVV10": 0.84, "HSE06-D3(BJ)": 0.84, "rev-vdW-DF2": 0.85, "RPBE": 0.82}, {"member": "H₂O", "note": "Its own record lists a doubt.", "r²SCAN+rVV10": 1.27, "HSE06-D3(BJ)": 1.37, "rev-vdW-DF2": 1.26, "RPBE": 1.62}, {"member": "NH₃", "note": "Its own record lists a doubt. In its adsorbed complex a proton is shared or has passed to a base.", "r²SCAN+rVV10": 1.18, "HSE06-D3(BJ)": 1.21, "rev-vdW-DF2": 1.19, "RPBE": 1.42}, {"member": "a group of the surface", "note": "Its own record lists a doubt.", "r²SCAN+rVV10": 1.47, "HSE06-D3(BJ)": 1.63, "rev-vdW-DF2": 1.43, "RPBE": 1.47}, {"member": "none", "note": "Its own record lists a doubt.", "r²SCAN+rVV10": 1.03, "HSE06-D3(BJ)": 1.08, "rev-vdW-DF2": 0.96, "RPBE": 0.92}], "agreement": {"margin": 0.03, "all methods but RPBE": {"on_each_member's_sign": {"agree": 5, "disagree": 0}, "on_each_pair's_order": {"agree": 10, "disagree": 0}}, "all methods": {"on_each_member's_sign": {"agree": 5, "disagree": 0}, "on_each_pair's_order": {"agree": 9, "disagree": 1}}, "HSE06-D3(BJ) against r²SCAN+rVV10": {"on_each_member's_sign": {"agree": 5, "disagree": 0}, "on_each_pair's_order": {"agree": 10, "disagree": 0}, "mean_difference": 0.068, "mean_absolute_difference_as_percent_of_the_mean_size": 5.9, "mean_absolute_difference_in_changes_between_members_as_percent_of_their_mean_size": 26.0}, "rev-vdW-DF2 against r²SCAN+rVV10": {"on_each_member's_sign": {"agree": 5, "disagree": 0}, "on_each_pair's_order": {"agree": 10, "disagree": 0}, "mean_difference": -0.02, "mean_absolute_difference_as_percent_of_the_mean_size": 2.4, "mean_absolute_difference_in_changes_between_members_as_percent_of_their_mean_size": 14.0}, "RPBE against r²SCAN+rVV10": {"on_each_member's_sign": {"agree": 5, "disagree": 0}, "on_each_pair's_order": {"agree": 9, "disagree": 1}, "mean_difference": 0.092, "mean_absolute_difference_as_percent_of_the_mean_size": 12.4, "mean_absolute_difference_in_changes_between_members_as_percent_of_their_mean_size": 78.7}}}, {"quantity": "the largest rise on the whole way from the reactants to the products, any desorption included, in eV", "methods_and_checks": ["Plane-wave PAW DFT on slabs in VASP 6.6.1, with no zero-point terms. A learned potential proposed the structures, r²SCAN+rVV10 converged them, and any other method is a single point on those. Where 17 saddles from the same search were set against experiments, mostly for small molecules on silicon and metals, r²SCAN+rVV10's energy from the gas was off by 0.38 eV on average (70% of their mean size), and too low in 16. Against seven measured activation energies of eliminations from silanes, halodisilanes and germanes in the gas, r²SCAN+rVV10 with zero-point terms was off by 0.18 eV on average (8%), and missed our mark on the changes between like reactions (0.28 eV off, or about 100% of their mean size). On those molecules ωB97M-V (7%) and CCSD(T) (5%) met our marks. The highest step of one atom's removal didn't predict the measured activation energies of eight whole etches of Si and SiO₂, and missed our mark. Three of those, all by halogens or their atoms, had a stage for which no path to a stable product was found, and the other five were off by 0.8 eV on average (about 80%). These checks, and any counts of repeated searches, are from calculations in our DFT code, another code. The quickest 26 of 28 steps that were searched afresh in both codes had the same sort of outcome, though in one a search found only a part of the path. Their r²SCAN+rVV10 barriers and other energies differed by a mean 0.018 eV (under 2%), and by at most 0.05 eV but for two reaction energies (0.13 and 0.28 eV), whose searches probably found different products. The other 2 weren't compared. RPBE has no dispersion term, so can put a state that dispersion binds, as it does a large adsorbed molecule, far too high. The methods' agreement is therefore also counted without it."], "members": [{"member": "HF", "note": "Its own record lists a doubt.", "r²SCAN+rVV10": 0.84, "HSE06-D3(BJ)": 0.84, "rev-vdW-DF2": 0.85, "RPBE": 0.82}, {"member": "H₂O", "note": "Its own record lists a doubt.", "r²SCAN+rVV10": 1.27, "HSE06-D3(BJ)": 1.37, "rev-vdW-DF2": 1.26, "RPBE": 1.62}, {"member": "NH₃", "note": "Its own record lists a doubt. In its adsorbed complex a proton is shared or has passed to a base.", "r²SCAN+rVV10": 1.18, "HSE06-D3(BJ)": 1.21, "rev-vdW-DF2": 1.19, "RPBE": 1.42}, {"member": "a group of the surface", "note": "Its own record lists a doubt.", "r²SCAN+rVV10": 1.47, "HSE06-D3(BJ)": 1.63, "rev-vdW-DF2": 1.43, "RPBE": 1.47}, {"member": "none", "note": "Its own record lists a doubt.", "r²SCAN+rVV10": 1.03, "HSE06-D3(BJ)": 1.08, "rev-vdW-DF2": 0.96, "RPBE": 0.92}], "agreement": {"margin": 0.03, "all methods but RPBE": {"on_each_member's_sign": {"agree": 5, "disagree": 0}, "on_each_pair's_order": {"agree": 10, "disagree": 0}}, "all methods": {"on_each_member's_sign": {"agree": 5, "disagree": 0}, "on_each_pair's_order": {"agree": 9, "disagree": 1}}, "HSE06-D3(BJ) against r²SCAN+rVV10": {"on_each_member's_sign": {"agree": 5, "disagree": 0}, "on_each_pair's_order": {"agree": 10, "disagree": 0}, "mean_difference": 0.068, "mean_absolute_difference_as_percent_of_the_mean_size": 5.9, "mean_absolute_difference_in_changes_between_members_as_percent_of_their_mean_size": 26.0}, "rev-vdW-DF2 against r²SCAN+rVV10": {"on_each_member's_sign": {"agree": 5, "disagree": 0}, "on_each_pair's_order": {"agree": 10, "disagree": 0}, "mean_difference": -0.02, "mean_absolute_difference_as_percent_of_the_mean_size": 2.4, "mean_absolute_difference_in_changes_between_members_as_percent_of_their_mean_size": 14.0}, "RPBE against r²SCAN+rVV10": {"on_each_member's_sign": {"agree": 5, "disagree": 0}, "on_each_pair's_order": {"agree": 9, "disagree": 1}, "mean_difference": 0.092, "mean_absolute_difference_as_percent_of_the_mean_size": 12.4, "mean_absolute_difference_in_changes_between_members_as_percent_of_their_mean_size": 78.7}}}, {"quantity": "the saddle's energy from the gas, in eV", "methods_and_checks": ["Plane-wave PAW DFT on slabs in VASP 6.6.1, with no zero-point terms. A learned potential proposed the structures, r²SCAN+rVV10 converged them, and any other method is a single point on those. Where 17 saddles from the same search were set against experiments, mostly for small molecules on silicon and metals, r²SCAN+rVV10's energy from the gas was off by 0.38 eV on average (70% of their mean size), and too low in 16. Against seven measured activation energies of eliminations from silanes, halodisilanes and germanes in the gas, r²SCAN+rVV10 with zero-point terms was off by 0.18 eV on average (8%), and missed our mark on the changes between like reactions (0.28 eV off, or about 100% of their mean size). On those molecules ωB97M-V (7%) and CCSD(T) (5%) met our marks. The highest step of one atom's removal didn't predict the measured activation energies of eight whole etches of Si and SiO₂, and missed our mark. Three of those, all by halogens or their atoms, had a stage for which no path to a stable product was found, and the other five were off by 0.8 eV on average (about 80%). These checks, and any counts of repeated searches, are from calculations in our DFT code, another code. The quickest 26 of 28 steps that were searched afresh in both codes had the same sort of outcome, though in one a search found only a part of the path. Their r²SCAN+rVV10 barriers and other energies differed by a mean 0.018 eV (under 2%), and by at most 0.05 eV but for two reaction energies (0.13 and 0.28 eV), whose searches probably found different products. The other 2 weren't compared. RPBE has no dispersion term, so can put a state that dispersion binds, as it does a large adsorbed molecule, far too high. The methods' agreement is therefore also counted without it."], "members": [{"member": "HF", "note": "Its own record lists a doubt.", "r²SCAN+rVV10": -0.94, "HSE06-D3(BJ)": -0.76, "rev-vdW-DF2": -0.82, "RPBE": -0.16}, {"member": "H₂O", "note": "Its own record lists a doubt.", "r²SCAN+rVV10": -0.41, "HSE06-D3(BJ)": -0.17, "rev-vdW-DF2": -0.32, "RPBE": 0.78}, {"member": "NH₃", "note": "Its own record lists a doubt. In its adsorbed complex a proton is shared or has passed to a base.", "r²SCAN+rVV10": -0.68, "HSE06-D3(BJ)": -0.52, "rev-vdW-DF2": -0.6, "RPBE": 0.45}, {"member": "a group of the surface", "note": "Its own record lists a doubt.", "r²SCAN+rVV10": 0.59, "HSE06-D3(BJ)": 0.81, "rev-vdW-DF2": 0.62, "RPBE": 1.05}, {"member": "none", "note": "Its own record lists a doubt.", "r²SCAN+rVV10": 0.15, "HSE06-D3(BJ)": 0.26, "rev-vdW-DF2": 0.14, "RPBE": 0.5}], "agreement": {"margin": 0.03, "all methods but RPBE": {"on_each_member's_sign": {"agree": 5, "disagree": 0}, "on_each_pair's_order": {"agree": 10, "disagree": 0}}, "all methods": {"on_each_member's_sign": {"agree": 3, "disagree": 2}, "on_each_pair's_order": {"agree": 9, "disagree": 1}}, "HSE06-D3(BJ) against r²SCAN+rVV10": {"on_each_member's_sign": {"agree": 5, "disagree": 0}, "on_each_pair's_order": {"agree": 10, "disagree": 0}, "mean_difference": 0.182, "mean_absolute_difference_as_percent_of_the_mean_size": 32.9, "mean_absolute_difference_in_changes_between_members_as_percent_of_their_mean_size": 8.2}, "rev-vdW-DF2 against r²SCAN+rVV10": {"on_each_member's_sign": {"agree": 5, "disagree": 0}, "on_each_pair's_order": {"agree": 10, "disagree": 0}, "mean_difference": 0.062, "mean_absolute_difference_as_percent_of_the_mean_size": 11.9, "mean_absolute_difference_in_changes_between_members_as_percent_of_their_mean_size": 8.2}, "RPBE against r²SCAN+rVV10": {"on_each_member's_sign": {"agree": 3, "disagree": 2}, "on_each_pair's_order": {"agree": 9, "disagree": 1}, "mean_difference": 0.782, "mean_absolute_difference_as_percent_of_the_mean_size": 141.2, "mean_absolute_difference_in_changes_between_members_as_percent_of_their_mean_size": 60.4}}}, {"quantity": "the adsorption energy, in eV", "methods_and_checks": ["Plane-wave PAW DFT on slabs in VASP 6.6.1, with no zero-point terms. A learned potential proposed the structures, r²SCAN+rVV10 converged them, and any other method is a single point on those. Where 17 saddles from the same search were set against experiments, mostly for small molecules on silicon and metals, r²SCAN+rVV10's energy from the gas was off by 0.38 eV on average (70% of their mean size), and too low in 16. Against seven measured activation energies of eliminations from silanes, halodisilanes and germanes in the gas, r²SCAN+rVV10 with zero-point terms was off by 0.18 eV on average (8%), and missed our mark on the changes between like reactions (0.28 eV off, or about 100% of their mean size). On those molecules ωB97M-V (7%) and CCSD(T) (5%) met our marks. The highest step of one atom's removal didn't predict the measured activation energies of eight whole etches of Si and SiO₂, and missed our mark. Three of those, all by halogens or their atoms, had a stage for which no path to a stable product was found, and the other five were off by 0.8 eV on average (about 80%). These checks, and any counts of repeated searches, are from calculations in our DFT code, another code. The quickest 26 of 28 steps that were searched afresh in both codes had the same sort of outcome, though in one a search found only a part of the path. Their r²SCAN+rVV10 barriers and other energies differed by a mean 0.018 eV (under 2%), and by at most 0.05 eV but for two reaction energies (0.13 and 0.28 eV), whose searches probably found different products. The other 2 weren't compared. RPBE has no dispersion term, so can put a state that dispersion binds, as it does a large adsorbed molecule, far too high. The methods' agreement is therefore also counted without it."], "members": [{"member": "HF", "note": "Its own record lists a doubt.", "r²SCAN+rVV10": -1.78, "HSE06-D3(BJ)": -1.6, "rev-vdW-DF2": -1.68, "RPBE": -0.98}, {"member": "H₂O", "note": "Its own record lists a doubt.", "r²SCAN+rVV10": -1.68, "HSE06-D3(BJ)": -1.54, "rev-vdW-DF2": -1.58, "RPBE": -0.85}, {"member": "NH₃", "note": "Its own record lists a doubt. In its adsorbed complex a proton is shared or has passed to a base.", "r²SCAN+rVV10": -1.86, "HSE06-D3(BJ)": -1.74, "rev-vdW-DF2": -1.79, "RPBE": -0.97}, {"member": "a group of the surface", "note": "Its own record lists a doubt.", "r²SCAN+rVV10": -0.88, "HSE06-D3(BJ)": -0.82, "rev-vdW-DF2": -0.81, "RPBE": -0.42}, {"member": "none", "note": "Its own record lists a doubt.", "r²SCAN+rVV10": -0.88, "HSE06-D3(BJ)": -0.82, "rev-vdW-DF2": -0.82, "RPBE": -0.42}], "agreement": {"margin": 0.03, "all methods but RPBE": {"on_each_member's_sign": {"agree": 5, "disagree": 0}, "on_each_pair's_order": {"agree": 9, "disagree": 0, "too_close_to_tell": 1}}, "all methods": {"on_each_member's_sign": {"agree": 5, "disagree": 0}, "on_each_pair's_order": {"agree": 8, "disagree": 0, "too_close_to_tell": 2}}, "HSE06-D3(BJ) against r²SCAN+rVV10": {"on_each_member's_sign": {"agree": 5, "disagree": 0}, "on_each_pair's_order": {"agree": 9, "disagree": 0, "too_close_to_tell": 1}, "mean_difference": 0.112, "mean_absolute_difference_as_percent_of_the_mean_size": 7.9, "mean_absolute_difference_in_changes_between_members_as_percent_of_their_mean_size": 11.2}, "rev-vdW-DF2 against r²SCAN+rVV10": {"on_each_member's_sign": {"agree": 5, "disagree": 0}, "on_each_pair's_order": {"agree": 9, "disagree": 0, "too_close_to_tell": 1}, "mean_difference": 0.08, "mean_absolute_difference_as_percent_of_the_mean_size": 5.6, "mean_absolute_difference_in_changes_between_members_as_percent_of_their_mean_size": 3.8}, "RPBE against r²SCAN+rVV10": {"on_each_member's_sign": {"agree": 5, "disagree": 0}, "on_each_pair's_order": {"agree": 8, "disagree": 0, "too_close_to_tell": 2}, "mean_difference": 0.688, "mean_absolute_difference_as_percent_of_the_mean_size": 48.6, "mean_absolute_difference_in_changes_between_members_as_percent_of_their_mean_size": 43.0}}}, {"quantity": "the reaction energy, in eV", "methods_and_checks": ["Plane-wave PAW DFT on slabs in VASP 6.6.1, with no zero-point terms. A learned potential proposed the structures, r²SCAN+rVV10 converged them, and any other method is a single point on those. Where 17 saddles from the same search were set against experiments, mostly for small molecules on silicon and metals, r²SCAN+rVV10's energy from the gas was off by 0.38 eV on average (70% of their mean size), and too low in 16. Against seven measured activation energies of eliminations from silanes, halodisilanes and germanes in the gas, r²SCAN+rVV10 with zero-point terms was off by 0.18 eV on average (8%), and missed our mark on the changes between like reactions (0.28 eV off, or about 100% of their mean size). On those molecules ωB97M-V (7%) and CCSD(T) (5%) met our marks. The highest step of one atom's removal didn't predict the measured activation energies of eight whole etches of Si and SiO₂, and missed our mark. Three of those, all by halogens or their atoms, had a stage for which no path to a stable product was found, and the other five were off by 0.8 eV on average (about 80%). These checks, and any counts of repeated searches, are from calculations in our DFT code, another code. The quickest 26 of 28 steps that were searched afresh in both codes had the same sort of outcome, though in one a search found only a part of the path. Their r²SCAN+rVV10 barriers and other energies differed by a mean 0.018 eV (under 2%), and by at most 0.05 eV but for two reaction energies (0.13 and 0.28 eV), whose searches probably found different products. The other 2 weren't compared. RPBE has no dispersion term, so can put a state that dispersion binds, as it does a large adsorbed molecule, far too high. The methods' agreement is therefore also counted without it. A relay comes back unchanged, so it can't change this energy. Any differences here only show which forms of the surface and the product each case's search found."], "members": [{"member": "HF", "note": "Its own record lists a doubt.", "r²SCAN+rVV10": -1.28, "HSE06-D3(BJ)": -1.09, "rev-vdW-DF2": -1.06, "RPBE": -0.55}, {"member": "H₂O", "note": "Its own record lists a doubt. It's to the lowest product found. The path's own is -1.21 eV in r²SCAN+rVV10.", "r²SCAN+rVV10": -1.3, "HSE06-D3(BJ)": -1.1, "rev-vdW-DF2": -1.09, "RPBE": -0.6}, {"member": "NH₃", "note": "Its own record lists a doubt. In its adsorbed complex a proton is shared or has passed to a base.", "r²SCAN+rVV10": -1.29, "HSE06-D3(BJ)": -1.09, "rev-vdW-DF2": -1.07, "RPBE": -0.56}, {"member": "a group of the surface", "note": "Its own record lists a doubt. It's to the lowest product found, which is at another bond or site than the path. The path's own is +0.48 eV in r²SCAN+rVV10.", "r²SCAN+rVV10": -1.3, "HSE06-D3(BJ)": -1.1, "rev-vdW-DF2": -1.09, "RPBE": -0.6}, {"member": "none", "note": "Its own record lists a doubt. It's to the lowest product found. The path's own is -1.09 eV in r²SCAN+rVV10.", "r²SCAN+rVV10": -1.3, "HSE06-D3(BJ)": -1.1, "rev-vdW-DF2": -1.09, "RPBE": -0.6}], "agreement": {"margin": 0.03, "all methods but RPBE": {"on_each_member's_sign": {"agree": 5, "disagree": 0}, "on_each_pair's_order": {"agree": 0, "disagree": 0, "too_close_to_tell": 10}}, "all methods": {"on_each_member's_sign": {"agree": 5, "disagree": 0}, "on_each_pair's_order": {"agree": 0, "disagree": 0, "too_close_to_tell": 10}}, "HSE06-D3(BJ) against r²SCAN+rVV10": {"on_each_member's_sign": {"agree": 5, "disagree": 0}, "on_each_pair's_order": {"agree": 0, "disagree": 0, "too_close_to_tell": 10}, "mean_difference": 0.198, "mean_absolute_difference_as_percent_of_the_mean_size": 15.3, "mean_absolute_difference_in_changes_between_members_as_percent_of_their_mean_size": null}, "rev-vdW-DF2 against r²SCAN+rVV10": {"on_each_member's_sign": {"agree": 5, "disagree": 0}, "on_each_pair's_order": {"agree": 0, "disagree": 0, "too_close_to_tell": 10}, "mean_difference": 0.214, "mean_absolute_difference_as_percent_of_the_mean_size": 16.5, "mean_absolute_difference_in_changes_between_members_as_percent_of_their_mean_size": null}, "RPBE against r²SCAN+rVV10": {"on_each_member's_sign": {"agree": 5, "disagree": 0}, "on_each_pair's_order": {"agree": 0, "disagree": 0, "too_close_to_tell": 10}, "mean_difference": 0.712, "mean_absolute_difference_as_percent_of_the_mean_size": 55.0, "mean_absolute_difference_in_changes_between_members_as_percent_of_their_mean_size": null}}}]}